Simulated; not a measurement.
{"formula": "TaNbP2", "space_group": "Imm2", "property": "relaxed structure and formation energy", "method": {"name": "r²SCAN", "program": "dft", "known_error": "On compounds other than oxides and halides in our tests, it missed measured formation enthalpies by 0.06 eV per atom and volumes by 1.6% on average. Its competing phases and elements may have used any of our builds. Put on one zero, their energies agreed within 0.13 meV per atom in nine of ten, but about one magnetic run in fifty ended in another state."}, "notes": ["A learned potential took the relaxation's first steps, and DFT finished it. No distortion of lower symmetry was looked for, except any that an order of spins or orbitals brings, so the crystal may be unstable against one.", "The values with spin–orbit coupling rest on a further run, with no atom moved. All the others leave it out.", "The hull is built from a list of measured and predicted phases of these elements, in the same method. Most of those were relaxed by a learned potential and then loosely by DFT, which in a few left the potential's cell as it was.", "In our tests the cohesive energies of 22 transition metals missed by 0.4 eV per atom on average, and a compound carries its elements' errors in proportion.", "The states at the Fermi level are averaged over about 0.1 eV.", "A label such as P1 counts that element's sites, in the structure's order.", "The formation energy is relative to bcc Ta, bcc Nb and black P (measured enthalpies usually start from red P or else from white P, which lies higher).", "Our list of phases has no other structure of this formula, so none was compared."], "structure": {"cell": {"a": 3.327, "b": 3.337, "c": 11.42}, "sites": [["Ta", "2a", 0, 0, 0], ["Nb", "2b", 0, 0.5, 0.2502], ["P", "2a", 0, 0, 0.5827], ["P", "2b", 0, 0.5, 0.8336]], "relaxed_in": "r²SCAN", "before_relaxation": {"source": "a guess, made by putting other elements into another crystal's structure, and relaxing or resizing it with learned potentials", "space_group": "Imm2", "cell": {"a": 3.331, "b": 3.341, "c": 11.399}, "sites": [["Ta", "2a", 0, 0, 0], ["Nb", "2b", 0, 0.5, 0.2502], ["P", "2a", 0, 0, 0.5818], ["P", "2b", 0, 0.5, 0.8334]]}}, "values": {"formation_energy_eV_per_atom": -1.069, "energy_above_hull_meV_per_atom": 0, "cohesive_energy_eV_per_atom": 6.36, "band_gap_eV": 0.0, "states_at_fermi_level_per_eV_per_atom": 0.04, "unenhanced_sommerfeld_coefficient_mJ_per_K2_per_mol_of_atoms": 0.11, "density_g_per_cm3": 8.8, "volume_Å3_per_atom": 15.85, "magnetic_order": "none", "formation_energy_with_spin_orbit_eV_per_atom": -1.068, "band_gap_with_spin_orbit_eV": 0.0, "states_at_fermi_level_with_spin_orbit_per_eV_per_atom": 0.04, "dimensions_of_bonding": 3, "is_polar": true, "nearest_neighbours_Å": {"Nb–P": 2.53, "Ta–P": 2.53}, "neighbours": {"Ta": "6 P (2 at 2.53 and 4 at 2.54 Å), 4 Nb (2 at 3.30 and 2 at 3.31 Å) and 4 Ta (2 at 3.33 and 2 at 3.34 Å) [TaP₆ trigonal prism]", "Nb": "6 P (2 at 2.53 and 4 at 2.54 Å), 4 Ta (2 at 3.30 and 2 at 3.31 Å) and 4 Nb (2 at 3.33 and 2 at 3.34 Å) [NbP₆ trigonal prism]", "P1": "2 Nb at 2.53 Å and 4 Ta at 2.54 Å", "P2": "2 Ta at 2.53 Å and 4 Nb at 2.54 Å"}, "lowest_mixture_of_other_formulas": [{"formula": "NbP", "space_group": "I4_1md", "share_of_atoms": 0.5, "formation_energy_eV_per_atom": -1.107, "structure_is_from": "the Materials Project"}, {"formula": "TaP", "space_group": "I4_1md", "share_of_atoms": 0.5, "formation_energy_eV_per_atom": -1.028, "structure_is_from": "the Materials Project"}], "energy_above_that_mixture_meV_per_atom": -2}, "notes_on_the_results": {"notes": ["Through its 6 P, Ta shares faces with 2 Ta, edges with 2 Ta and 4 Nb, and corners with 4 Ta (Ta–P–Ta 136°) and 8 Nb. Through its 6 P, Nb shares faces with 2 Nb, edges with 4 Ta and 2 Nb, and corners with 8 Ta and 4 Nb (Nb–P–Nb 136°).", "The relaxed crystal is itself among the listed phases, one built by analogy with a form of TaNbAs₂.", "No lower state came from starting with parallel spins.", "It has no gap, as the valence and conduction bands overlap, by at least 0.21 eV.", "With spin–orbit coupling it has no gap, as the valence and conduction bands overlap by at least 0.17 eV. Without it there is none, as they overlap by at least 0.21 eV. The two overlaps come from different k-points, so a change in them needn't all be the coupling's."]}, "run_times": {"relaxation_and_ground_state": ["The learned potential PET-MAD, first guess at the structure, which DFT may not use (4 atoms): 10 s on 4 vCPUs (Intel Xeon).", "r²SCAN single point, 4 runs (4 atoms): from 11 s (512 k-points, light settings) to 18 s (512 k-points, spin-polarised, light settings) on 4 vCPUs (AMD EPYC), summing to 55 s.", "r²SCAN relaxation, 2 runs (4 atoms, 5 steps): 10 s (288 k-points) and 25 s (576 k-points) on 4 vCPUs (AMD EPYC).", "r²SCAN relaxation (4 atoms, 3,200 k-points, 5 steps): 23 s on 16 vCPUs (AMD EPYC).", "r²SCAN single point with band energies, 3 runs (4 atoms, 768 k-points): from 12 s (bands at 65 k-points) to 40 s (bands at 503 k-points) on 4 vCPUs (AMD EPYC), summing to 68 s.", "r²SCAN single point with band energies (4 atoms, 768 k-points, bands at 1,830 k-points): 18 s on 16 vCPUs (AMD EPYC).", "r²SCAN single point with density of states (4 atoms, 3,087 k-points): 9 s on 16 vCPUs (AMD EPYC).", "r²SCAN+SOC single point with density of states (4 atoms, 3,087 k-points): 30 s on 16 vCPUs (AMD EPYC).", "r²SCAN+SOC single point with band energies (4 atoms, 3,087 k-points, bands at 13 k-points): 29 s on 16 vCPUs (AMD EPYC).", "Together these used 40 vCPU-minutes."]}}